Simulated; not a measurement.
{"formula": "MgV4O10·4H2O", "space_group": "P-1", "property": "electric field gradients and quadrupole couplings", "method": {"name": "r²SCAN+U (U = 1 eV on V)", "program": "dft", "known_error": "In our tests on 74 crystals, none a known magnet or with a U, 83 quadrupole couplings lay typically 10% from the measured ones, but small ones can be far off, and in four salts with nearly degenerate d orbitals Fe's Mössbauer splittings were mostly 1.6 to 3 times too large."}, "notes": ["The gradients are for atoms at rest. Vzz is the tensor's principal value of largest size. A coupling is the size of eQVzz/h, for the isotope's tabulated quadrupole moment Q (Stone, IAEA, INDC(NDS)-0833, 2021). A site's number counts its element's sites in the structure's order.", "The gradients are those of the magnetic state, whose order, uneven filling of the orbitals or slight distortion can give a site a gradient or an asymmetry that the structure's symmetry forbids. Where it makes a site's atoms differ, the largest is given. An NQR line leaves out the hyperfine field of that order, which would split it.", "Our tests had no ²H. Where water or a CH₃, NH₃ or NH₄ group turns, a measured coupling is an average, and can be far smaller.", "The remaining notes are on the crystal's structure and ground state.", "r²SCAN+U can choose the wrong magnetic order, or give one to a crystal that really has none.", "A U can give moments to a compound with one d electron that really has none, as it does the metal SrVO₃, and VO₂, whose ions really pair."], "caution": "The crystal's structure or ground state is in some doubt; see the notes after the results.", "structure": {"cell": {"a": 6.292, "b": 6.467, "c": 7.958, "alpha": 85.46, "beta": 67.28, "gamma": 78.93}, "sites": [["Mg", "1a", 0, 0, 0], ["V", "2i", 0.226, 0.3388, 0.3994], ["V", "2i", 0.2756, 0.8202, 0.5328], ["O", "2i", 0.1146, 0.6279, 0.51], ["O", "2i", 0.1415, 0.282, 0.9177], ["O", "2i", 0.1735, 0.8914, 0.7448], ["O", "2i", 0.2497, 0.0331, 0.3949], ["O", "2i", 0.2777, 0.8701, 0.0687], ["O", "2i", 0.3423, 0.3857, 0.1847], ["O", "2i", 0.4324, 0.2899, 0.5314], ["H", "2i", 0.1889, 0.3562, 0.9948], ["H", "2i", 0.2498, 0.2948, 0.7928], ["H", "2i", 0.3059, 0.9236, 0.1674], ["H", "2i", 0.415, 0.7735, -0.0062]], "relaxed_in": "r²SCAN+U (U = 1 eV on V)", "starting_structure": "a calculated one from the Materials Project"}, "values": {"sites": {"Mg": {"Vzz_1e21_V_per_m2": 0.98, "asymmetry": 0.29, "isotope": "25Mg", "quadrupole_coupling_size_MHz": 4.71, "highest_NQR_line_MHz": 1.39}, "V1": {"Vzz_1e21_V_per_m2": 6.12, "asymmetry": 0.16, "Vzz_axis": "towards a neighbouring O", "isotope": "51V", "quadrupole_coupling_size_MHz": 7.69, "highest_NQR_line_MHz": 1.64}, "V2": {"Vzz_1e21_V_per_m2": -1.63, "asymmetry": 0.41, "Vzz_axis": "at 39° to its shortest bond (to O)", "isotope": "51V", "quadrupole_coupling_size_MHz": 2.05, "highest_NQR_line_MHz": 0.433}, "O1": {"Vzz_1e21_V_per_m2": -3.95, "asymmetry": 0.54, "isotope": "17O", "quadrupole_coupling_size_MHz": 2.45, "highest_NQR_line_MHz": 0.698}, "O2": {"Vzz_1e21_V_per_m2": -15.6, "asymmetry": 0.73, "isotope": "17O", "quadrupole_coupling_size_MHz": 9.65, "highest_NQR_line_MHz": 2.67}, "O3": {"Vzz_1e21_V_per_m2": 1.12, "asymmetry": 0.72, "isotope": "17O", "quadrupole_coupling_size_MHz": 0.695, "highest_NQR_line_MHz": 0.192}, "O4": {"Vzz_1e21_V_per_m2": 3.1, "asymmetry": 0.63, "isotope": "17O", "quadrupole_coupling_size_MHz": 1.92, "highest_NQR_line_MHz": 0.54}, "O5": {"Vzz_1e21_V_per_m2": -15.3, "asymmetry": 0.74, "isotope": "17O", "quadrupole_coupling_size_MHz": 9.45, "highest_NQR_line_MHz": 2.61}, "O6": {"Vzz_1e21_V_per_m2": 0.66, "asymmetry": 0.09, "isotope": "17O", "quadrupole_coupling_size_MHz": 0.407, "highest_NQR_line_MHz": 0.122}, "O7": {"Vzz_1e21_V_per_m2": 2.82, "asymmetry": 0.47, "isotope": "17O", "quadrupole_coupling_size_MHz": 1.75, "highest_NQR_line_MHz": 0.503}, "H1": {"Vzz_1e21_V_per_m2": 4.01, "asymmetry": 0.13, "isotope": "2H", "quadrupole_coupling_size_MHz": 0.277, "highest_NQR_line_MHz": 0.217}, "H2": {"Vzz_1e21_V_per_m2": 3.81, "asymmetry": 0.13, "isotope": "2H", "quadrupole_coupling_size_MHz": 0.263, "highest_NQR_line_MHz": 0.206}, "H3": {"Vzz_1e21_V_per_m2": 3.82, "asymmetry": 0.13, "isotope": "2H", "quadrupole_coupling_size_MHz": 0.264, "highest_NQR_line_MHz": 0.206}, "H4": {"Vzz_1e21_V_per_m2": 3.74, "asymmetry": 0.14, "isotope": "2H", "quadrupole_coupling_size_MHz": 0.258, "highest_NQR_line_MHz": 0.203}}}, "ground_state": {"method": "r²SCAN+U", "program": "dft", "energy_above_hull_meV_per_atom": 0, "magnetic_order": "ferromagnetic", "kind_of_order_is_decided_in_this_method": false}, "notes_on_the_results": {"notes": ["By Löwdin's projections, V1's d orbitals hold 3.26 electrons, and dxy + dx²−y² − (dxz + dyz)/2 − dz² is +0.27, with z along the axis of Vzz; V2's d orbitals hold 3.23 electrons, and dxy + dx²−y² − (dxz + dyz)/2 − dz² is −0.08, with z along the axis of Vzz. These counts move charge from anions to cations, so they compare only between sites with like neighbours, and to about 0.03 electron. A positive imbalance makes Vzz more positive, but uneven p orbitals, which aren't counted, often outweigh it.", "The remaining notes are on the crystal's structure and ground state.", "The magnetic order is undecided, since the lowest states are too close to rank with confidence.", "The gap depends on the order: in r²SCAN+U and on the same k-points, another state, with opposed spins and no net moment, has a gap that is 0.21 eV wider.", "The electrons with a U may settle in several states, and this is the lowest that a search found in this cell."]}, "run_times": {"this_property": ["r²SCAN+U single point with electric field gradients (27 atoms, 180 k-points, spin-polarised): 58 s on 16 vCPUs (AMD EPYC).", "r²SCAN+U single point (27 atoms, 180 k-points, spin-polarised): 61 s on 16 vCPUs (AMD EPYC).", "Together these used 32 vCPU-minutes."]}}